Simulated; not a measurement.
{"film": "amorphous GeO₂", "guest": "Pb", "method": "Plane-wave PAW DFT in our DFT code, at Γ, in fixed periodic cells with one added atom of the guest. Many starts were proposed by a learned potential, and r²SCAN found every structure here, with a cutoff of 330 eV, coarse grids and a held total spin. Energies are single points at those structures, with a free spin and the program's search for lower electronic states, in r²SCAN, r²SCAN+rVV10 and PBEsol at 570 eV, and in HSE06 and DD-PBE0 at 510 eV. (The cutoffs are smooth, and the program's warnings quote their upper ends, 10% higher.) Another method may prefer another site, spin or path than r²SCAN's. DD-PBE0 is PBE0 with 1/ε∞ of exact exchange, here 0.4. A full shell with a wide gap was tested for a magnetic state only in r²SCAN. There is no spin–orbit coupling, and no thermal or zero-point term. A cell's highest filled and lowest empty Kohn–Sham levels are given where they lie at the guest, shifted for its images, which can put them outside the gap.", "cells": "The film is modelled by 6 periodic cells, with no surface, which were chosen from 11 for a low energy and a wide gap. First the learned potential PET-MAD-S 1.6 quenched them from the melt at a median rate of about 60 K/ps, with springs to keep hot anions from pairing. r²SCAN, in an earlier build of our DFT code, then aged each by keeping whichever of over 100 local disturbances lowered it, and r²SCAN+rVV10 relaxed it to zero stress. This record uses 2 of them.", "check_against_measurements": "We found no measured energy of solution or charge level to check these against. Ten ions' bonds in silica, two silicate glasses and As₂Se₃ were a mean of 3.7% from those in X-ray absorption, and mostly too long, which missed our mark of 3%. The measured ions have compensating charges nearby, which these lack, and six are in a glass of another composition.", "known_errors": "Cells scatter by a median 0.14 eV, and in 10 trials another seed's first search moved the stablest energy by a mean of 0.15 eV (each about 6% of a typical one), and at worst by 0.65 eV. In cells four times as large, 9 energies at charge +1 moved by a mean of 0.02 eV (about 1%), 16 at +2 by 0.10 eV (2%), and 10 at higher charges by 0.25 eV (5%), and at worst by 0.53 eV. About a tenth of charged sites have a potential that is centred away from the guest, and can be further off. VASP's r²SCAN, at the same structures, differed from 21 energies of solution by a mean of 0.04 eV (1.5%). A search twice as hard found a site over 0.1 eV lower for 16 of 81 charges, and ended that much higher for 3. Real films have rarer and deeper sites, and other defects, than a few small cells do, and their density may differ.", "film_alone": {"atoms_in_a_cell": {"Ge": 36, "O": 72}, "density_g_per_cm3": 3.45, "r²SCAN_permittivity_at_Γ_as_a_median_of_three_cells": {"static": 5.12, "optical": 2.5}, "gap_at_Γ_eV": {"r²SCAN": 4.08, "r²SCAN+rVV10": 4.04, "PBEsol": 3.39, "HSE06": 5.33, "DD-PBE0": 7.73}}, "definitions": "An energy of solution is that of moving one atom from its own crystal (fcc Pb, relaxed in each semilocal method on a dense mesh), or from the vacuum, to the lowest site found in a cell. Any electrons go to or from the middle of that method's gap. A real contact sets another Fermi level, and each eV higher adds the charge × 1 eV, so a negative energy needn't mean that the metal dissolves. A charge is the whole cell's, and needn't be the guest's oxidation state. Its images are corrected by Kumagai and Oba's scheme. Charges from 0 to +3 were tried. A learned potential relaxed over 100 starts in a cell, in its voids and its bonds, and at each charge r²SCAN relaxed the lowest few and some others. The guest replaces no atom, so a slow reaction with the film could end lower. A charge has values only if r²SCAN leaves no loose electron, hole or spin in the film in at least half of the cells, though the film's own bonds may take up or give a pair of electrons. A level under 0 or over the gap lies in a band. Two of the film's atoms count as bonded up to 0.33 Å over their covalent radii's sum, unless both are Si, Ge, B or P and they share two or more N, O or C neighbours. A bond is listed as broken or made only if their distance also changes by over 0.5 Å, and a metal's contacts with metals, Si or Ge aren't listed.", "stablest_charge_at_mid-gap": {"r²SCAN": "+2", "r²SCAN+rVV10": "+2", "PBEsol": "+2", "HSE06": "+2", "DD-PBE0": "+2"}, "its_mean_energy_of_solution_eV": {"from_its_crystal": {"r²SCAN": -1.27, "r²SCAN+rVV10": -1.42, "PBEsol": -1.18}, "from_the_free_atom": {"r²SCAN": -4.08, "r²SCAN+rVV10": -4.52, "PBEsol": -4.52, "HSE06": -4.22, "DD-PBE0": -4.49}}, "references'_moments_μB": {"the_free_atom": 2.0}, "mean_charge_levels_over_the_valence_edge_eV": {"r²SCAN": {"+2/0": 2.31}, "r²SCAN+rVV10": {"+2/0": 2.32}, "PBEsol": {"+2/0": 2.02}, "HSE06": {"+2/0": 3.22}, "DD-PBE0": {"+2/0": 4.71}}, "methods_agree_on": {"the_stablest_charge": true, "the_sign_from_its_crystal": true, "the_sign_from_the_free_atom": true}, "by_charge": {"0": {"mean_from_its_crystal_eV": {"r²SCAN": -0.74, "r²SCAN+rVV10": -0.83, "PBEsol": -0.53}, "mean_from_the_free_atom_eV": {"r²SCAN": -3.55, "r²SCAN+rVV10": -3.93, "PBEsol": -3.87, "HSE06": -3.11, "DD-PBE0": -2.79}, "r²SCAN_lowest_sites": {"cell 1": {"from_its_crystal_eV": -0.61, "film's_bonds_changed": {"broken": {"Ge–O": 1}}, "neighbours_Å": "O 2.15, O 2.43, O 2.48", "guest's_Bader_charge_e": 1.49, "cell's_moment_μB": 0, "highest_filled_level": {"over_the_film's_valence_edge_eV": 1.71, "share_on_the_guest": 0.02}, "atoms_within_3.6_Å_of_the_guest_xyz": "O 0.13 -2.08 0.53; O -1.96 -0.26 -1.42; O 0.63 -0.15 -2.39; O -2.60 0.22 1.05; O -0.12 -0.33 2.82; O 1.09 3.03 -0.95; Ge -3.43 -0.08 -0.50; Ge -1.24 -0.46 -3.28; O 0.78 2.21 2.70"}, "cell 2": {"from_its_crystal_eV": -0.86, "film's_bonds_changed": {"broken": {"Ge–O": 1}}, "neighbours_Å": "O 2.18, O 2.37, O 2.41", "guest's_Bader_charge_e": 1.45, "cell's_moment_μB": 0, "highest_filled_level": {"over_the_film's_valence_edge_eV": 1.69, "share_on_the_guest": 0.03}, "atoms_within_3.6_Å_of_the_guest_xyz": "O 0.65 1.67 1.25; O 0.78 -1.49 1.67; O -1.54 -0.36 1.82; O 2.79 -0.85 0.12; O -2.36 1.93 0.56; O 2.04 -0.75 -2.51; Ge -2.27 1.19 2.15; Ge 2.47 -1.81 1.57; Ge -0.51 -1.44 3.14; Ge 0.97 3.31 0.86"}}}, "+1": {"mean_from_its_crystal_eV": {"r²SCAN": -0.5, "r²SCAN+rVV10": -0.6, "PBEsol": -0.2}, "mean_from_the_free_atom_eV": {"r²SCAN": -3.32, "r²SCAN+rVV10": -3.7, "PBEsol": -3.55, "HSE06": -3.14, "DD-PBE0": -3.11}, "r²SCAN_lowest_sites": {"cell 1": {"from_its_crystal_eV": -0.44, "charge_correction_in_that_eV": 0.34, "film's_bonds_changed": {"broken": {"Ge–O": 1}}, "neighbours_Å": "O 2.12, O 2.56, O 2.62, O 2.70", "guest's_Bader_charge_e": 1.52, "cell's_moment_μB": 1.0, "guest's_Hirshfeld_moment_μB": 0.01, "highest_filled_level": {"over_the_film's_valence_edge_eV": 0.53, "share_on_the_guest": 0.01}, "lowest_empty_level": {"over_the_film's_valence_edge_eV": 2.27, "share_on_the_guest": 0.01}, "atoms_within_3.6_Å_of_the_guest_xyz": "O 0.05 -2.11 0.17; O -0.18 -0.36 2.53; O -1.93 -0.21 -1.75; O -2.60 0.19 0.70; O 0.62 -0.12 -2.70; O 0.73 2.16 2.39; O 1.02 3.02 -1.30; Ge -1.05 -0.58 -3.31; Ge -3.46 -0.08 -0.84; Ge -0.40 1.21 3.33"}, "cell 2": {"from_its_crystal_eV": -0.57, "charge_correction_in_that_eV": 0.35, "film's_bonds_changed": {"broken": {"Ge–O": 1}}, "neighbours_Å": "O 2.16, O 2.57, O 2.62", "guest's_Bader_charge_e": 1.49, "cell's_moment_μB": 1.0, "guest's_Hirshfeld_moment_μB": 0.01, "highest_filled_level": {"over_the_film's_valence_edge_eV": 0.26, "share_on_the_guest": 0.03}, "lowest_empty_level": {"over_the_film's_valence_edge_eV": 2.01, "share_on_the_guest": 0.02}, "atoms_within_3.6_Å_of_the_guest_xyz": "O 0.56 1.57 1.37; O 0.63 -1.64 1.87; O -1.67 -0.43 1.97; O 2.59 -0.94 0.35; O 1.91 -0.81 -2.25; O -2.44 1.86 0.73; O 0.39 1.85 -2.88; Ge -0.61 -1.31 3.14; Ge 0.89 3.23 1.08; O 2.68 1.88 -1.34; Ge -2.41 1.15 2.33; O -0.42 -2.06 -2.85; Ge 2.38 -1.92 1.80"}}}, "+2": {"mean_from_its_crystal_eV": {"r²SCAN": -1.27, "r²SCAN+rVV10": -1.42, "PBEsol": -1.18}, "mean_from_the_free_atom_eV": {"r²SCAN": -4.08, "r²SCAN+rVV10": -4.52, "PBEsol": -4.52, "HSE06": -4.22, "DD-PBE0": -4.49}, "r²SCAN_lowest_sites": {"cell 1": {"from_its_crystal_eV": -1.2, "charge_correction_in_that_eV": 1.22, "film's_bonds_changed": "none", "neighbours_Å": "O 2.43, O 2.56, O 2.62, O 2.62", "guest's_Bader_charge_e": 1.55, "cell's_moment_μB": 0, "atoms_within_3.6_Å_of_the_guest_xyz": "O -0.48 2.25 0.78; O -2.28 -1.16 -0.04; O -1.13 0.30 2.34; O 1.03 -1.18 2.11; O 2.08 1.87 0.39; O -1.36 1.64 -2.40; Ge -1.19 2.06 2.44; Ge 0.98 3.24 0.53; Ge -0.33 -1.01 3.26; O -1.27 -1.00 -3.05; O -3.26 1.37 0.41"}, "cell 2": {"from_its_crystal_eV": -1.34, "charge_correction_in_that_eV": 1.13, "film's_bonds_changed": {"made": {"Ge–O": 1}}, "neighbours_Å": "O 2.36, O 2.45, O 2.57, O 2.70", "guest's_Bader_charge_e": 1.53, "cell's_moment_μB": 0, "atoms_within_3.6_Å_of_the_guest_xyz": "O -1.33 1.74 -0.89; O -0.99 0.97 2.03; O 1.70 1.92 0.15; O 2.03 0.05 -1.78; O 0.08 -1.43 2.34; O -0.54 -0.03 -2.72; Ge -1.41 1.49 -2.67; Ge 2.75 1.57 -1.26; Ge 1.11 -0.38 -3.23; Ge -0.81 -0.25 3.33"}}}}, "charges_with_no_value": {"+3": "In r²SCAN a hole lies in the film, or in a new bond between its anions, in most or all of the cells."}, "run_times": ["the guest's starting places, by geometry alone, 2 runs: 7 to 12 s each on 4 vCPUs (AMD EPYC 9755).", "relaxations with a learned potential, and not DFT, 16 runs (109 atoms): 3 to 20 s each on one shared H100.", "relaxations at each charge, in r²SCAN at the searches' cutoff, in our DFT code, 2 runs (109 atoms): 94 s each on one H100.", "single points in r²SCAN, then r²SCAN+rVV10, then PBEsol, with the search for lower states, in our DFT code, 8 runs (108 to 109 atoms): 54 to 708 s each on 8 vCPUs (AMD EPYC, AMD EPYC 9755).", "single points in HSE06, then DD-PBE0, with the search for lower states, in our DFT code, 2 runs (108 atoms): 15 s each on one H200.", "single points in HSE06, then DD-PBE0, with the search for lower states, in our DFT code, 6 runs (109 atoms): 15 to 73 s each on one H100.", "relaxations of the film with the guest taken out, in r²SCAN at the searches' cutoff, in our DFT code, 2 runs (108 atoms): 332 to 406 s each on 4 vCPUs (AMD EPYC 9755).", "the free atom in r²SCAN, in our DFT code (1 atoms): 520 s on 8 vCPUs (AMD EPYC).", "the free atom in r²SCAN+rVV10, in our DFT code (1 atoms): 533 s on 8 vCPUs (AMD EPYC).", "the free atom in PBEsol, in our DFT code (1 atoms): 472 s on 8 vCPUs (AMD EPYC).", "the free atom in HSE06, in our DFT code (1 atoms): 110 s on 8 vCPUs (AMD EPYC).", "the free atom in DD-PBE0, in our DFT code (1 atoms): 106 s on 8 vCPUs (AMD EPYC 9755).", "the guest's own crystal, relaxed in r²SCAN, in our DFT code (1 atoms): 16 s on 8 vCPUs (AMD EPYC).", "the guest's own crystal, relaxed in r²SCAN+rVV10, in our DFT code (1 atoms): 16 s on 8 vCPUs (AMD EPYC).", "the guest's own crystal, relaxed in PBEsol, in our DFT code (1 atoms): 12 s on 8 vCPUs (AMD EPYC)."]}